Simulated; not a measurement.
{"film": "amorphous InGaZnO₄ of low density (5.24 g/cm³)", "defect": "an oxygen vacancy", "method": "Plane-wave PAW DFT in VASP 6.6.1, with the potentials In_d, Ga_d_GW, Zn, O and H, at 450 eV, in a periodic amorphous cell of about 72 metal atoms, made self-consistent at the one k-point (¼, ¼, ¼). Each run begins with a rough one in PBEsol, which in a charged cell gives a BRMIX warning, as it starts from neutral atoms. Every run is a single point at a structure that r²SCAN relaxed in our DFT code, in a cell that a learned potential had quenched. A defect's structure is a minimum from a search about one site. It needn't be the lowest there, nor its charge the stable one. The cell has one defect for about 100 O, and a uniform background cancels any charge. Its O are matched to the perfect film's by the least movement, which also names any vacant site, and a distance from the defect is from the nearest of that site and its H. r²SCAN and LAK are meta-GGAs, and HSE06 is a screened hybrid. A quadrupole coupling, as NMR sees it, is C_Q = eQV_zz/h, where V_zz is the largest principal value in size of the electric field gradient at the nucleus, with the atoms at rest and no spin. η is that tensor's asymmetry, from 0 to 1, and near 1 the sign of C_Q means little. Q is 2.85783 for ²H, −25.58 for ¹⁷O, 772 for ¹¹⁵In, 107 for ⁷¹Ga and 122 for ⁶⁷Zn, in mb (Pyykkö, Mol. Phys. 116, 1328, 2018), the last good to 8%. The cores are frozen, so their polarisation is left out. The atoms described are any H, any hydroxyl's O, the nearest metal to any H on metal and, where electrons are trapped, the nearby metal or pair of metals whose spheres gain most s electrons in r²SCAN. Beside an H, those must also match the metals that hold the electrons in our DFT code. If that leaves no O or no metal, the most changed one is added, which is that within 4 Å whose 1s level the defect moves most, up or down. In, Ga and Zn count as bonded to O within 2.65, 2.35 and 2.5 Å, and to H within 2.45, 2.2 and 2.25, and H to O within 1.3.", "film's_making": "The film is modelled by 8 cubic, periodic and stoichiometric cells of 168 atoms, with no surface and no hydrogen of their own. A learned potential cooled each from a melt, at 10 K/ps from 1,900 to 700 K, in a swollen box that it then released, which left it less dense, with wider voids. r²SCAN relaxed the cells to zero pressure, though a cube keeps a shear stress of about 1 GPa, and aged them: it put a vacancy (neutral, and +2) or a proton at each O, or a hydride beside each metal atom, relaxed, undid that and relaxed again, and kept any form that was over 0.04 eV lower with no O–O or metal–metal bond. A wider search can still find lower ones. A sputtered or ALD film isn't made so, and its structure may differ.", "known_errors": "Against PySCF's r²SCAN with all electrons in 11 small molecules, the gradients at In, Ga and Zn were on average 10 to 12% too small with the usual potentials, and 2 to 4% with semicore ones, which free the next s and p shells. With either they were about 4% too small at O, and 3% too large at H. In four cells of amorphous InGaZnO₄, semicore potentials raised In's by 10%, Ga's by 9% and Zn's by 4%. No value here is corrected for that. In five defects' cells with the usual potentials, a cutoff of 600 eV or four k-points moved an element's in r²SCAN by under 1% on average. No larger cell was tried, and no second code has repeated a film.", "lab_check": "Against seven measured couplings of Zn, Ga and O in crystalline oxides and hydroxides, r²SCAN's median miss was 20%, which misses our bar of 15%, LAK's 20% and HSE06's 18%. r²SCAN's were 20 to 26% too small at three Ga, 43% at the one Zn, and up to 17% too large at three O. With semicore potentials, which we tried afterwards, its median miss was 18%. We found none at In or H, or in a film.", "series": "Quadrupole couplings: oxygen vacancies in amorphous InGaZnO₄ of low density (5.24 g/cm³)", "cell": {"name": "cell 1, site 128, from a later search", "atoms_with_no_defect": "In24 Ga24 Zn24 O96", "side_Å": 13.43, "film's_density_g/cm³": 5.24}, "charge": "+2", "metals_about_the_vacant_site_in_the_perfect_film": "InGa2", "atoms_within_4_Å_of_the_defect_or_described_below,_by_their_numbers_in_this_cell,_xyz_in_Å": "the vacant site: 0.00 0.00 0.00; O 128: -1.63 0.38 -0.09; Ga 30: -0.57 1.82 0.42; O 81: 1.22 1.90 -0.03; In 16: -1.41 -0.05 -2.15; O 152: 1.39 -2.22 0.66; Zn 55: 1.29 -2.14 -1.19; O 138: 0.26 -1.28 -2.45; Ga 46: 1.29 -1.27 2.18; O 107: 0.03 1.56 -2.43; O 126: -0.32 -0.80 2.86; O 124: -0.69 2.15 2.21; Ga 26: -3.08 -0.51 0.72; Ga 31: 1.91 1.79 -1.87; O 98: 2.60 -0.04 2.23; Zn 64: 2.90 1.53 1.03; O 79: -1.25 3.47 -0.20; O 151: -2.97 -2.34 0.51; In 21: -1.59 0.77 3.46; O 94: 3.58 1.41 -1.03", "about_this_form": ["The film doesn't go back once this defect is undone, so its changes include a lasting rearrangement."], "nuclei": [{"nucleus": "¹⁷O of atom 81", "is": "the most changed O within 4 Å", "neighbours_(and_how_many_O_each_metal_has)": "Ga at 1.84 Å (4 O), Ga at 1.97 Å (5 O), Zn at 2.03 Å (5 O), In at 2.64 Å (5 O)", "from_the_defect_Å": 2.25, "in_the_perfect_film": "Ga at 1.93 Å (5 O), Ga at 1.97 Å (4 O), Zn at 2.05 Å (5 O), In at 2.19 Å (5 O)", "moved_from_there_Å": 0.5, "in_the_perfect_film_in_r²SCAN": {"C_Q_MHz": -1.79, "η": 0.68}, "C_Q_MHz": {"r²SCAN": -3.35, "LAK": -3.11, "HSE06": -3.53}, "η": {"r²SCAN": 0.68, "LAK": 0.63, "HSE06": 0.68}}, {"nucleus": "⁷¹Ga of atom 46", "is": "the most changed metal within 4 Å", "neighbours": "O at 1.80, 1.80, 1.81 and 1.97 Å; nearest metal In at 3.00 Å", "from_the_defect_Å": 2.84, "in_the_perfect_film": "O at 1.82, 1.83, 1.83 and 1.85 Å; nearest metal Zn at 3.09 Å", "moved_from_there_Å": 1.01, "in_the_perfect_film_in_r²SCAN": {"C_Q_MHz": 12.2, "η": 0.57}, "C_Q_MHz": {"r²SCAN": 31.0, "LAK": 31.0, "HSE06": 32.0}, "η": {"r²SCAN": 0.18, "LAK": 0.18, "HSE06": 0.18}}], "other_atoms_within_4_Å": {"columns": "the atom (and its neighbours), its distance from the defect in Å, C_Q in MHz in the perfect film in r²SCAN, the same here in r²SCAN, LAK and HSE06, and η here in r²SCAN", "rows": ["O 128 (InGa2, was In2Ga2) 1.68 -2.19 5.48 4.99 5.76 0.49", "Ga 30 (4 O, was 5 O) 1.95 -17.2 8.9 9.0 9.3 0.55", "In 16 (5 O, was 6 O) 2.57 186 159 157 167 0.36", "O 152 (GaZn2) 2.70 4.76 5.21 4.75 5.40 0.32", "Zn 55 (4 O) 2.77 41.1 -35.6 -35.6 -37.5 0.85", "O 138 (InGaZn) 2.77 4.75 5.23 4.80 5.41 0.20", "O 107 (In2Ga) 2.89 5.34 5.19 4.86 5.34 0.30", "O 126 (In2Ga) 2.99 4.71 3.81 3.34 4.09 0.82", "O 124 (In2Ga) 3.15 4.47 4.33 3.93 4.58 0.21", "Ga 26 (4 O) 3.21 14.1 8.1 8.1 8.5 0.67", "Ga 31 (5 O, was 4 O) 3.21 -22.0 -13.8 -13.9 -14.3 0.31", "O 98 (Ga2Zn) 3.43 5.13 4.89 4.49 5.08 0.55", "Zn 64 (5 O) 3.44 -10.8 -13.7 -14.1 -14.2 0.78", "O 79 (InGa2) 3.69 4.60 5.24 4.84 5.46 0.63", "O 151 (InGaZn) 3.82 5.07 5.16 4.64 5.43 0.28", "In 21 (5 O) 3.89 -239 239 236 251 0.69", "O 94 (Ga2Zn) 3.98 5.39 5.26 4.78 5.49 0.95"]}, "run_times": ["r²SCAN ground state, with core levels and field gradients, in VASP, 2 runs (167 to 168 atoms): 862 to 1,159 s each on 16 vCPUs (AMD EPYC, Intel Xeon).", "LAK ground state, with core levels and field gradients, in VASP (167 atoms): 785 s on 16 vCPUs (AMD EPYC).", "HSE06 ground state, with core levels and field gradients, in VASP (167 atoms): 4,294 s on 16 vCPUs (AMD EPYC)."]}